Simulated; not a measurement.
{"formula": "SrPt2Bi4", "space_group": "P4_2/mnm", "property": "optical response and colour of a metal", "method": {"name": "r²SCAN+rVV10", "program": "dft", "known_error": "In our tests on 21 metals, its reflectance near 633 nm missed the measured one by 4 percentage points in the median, but by 19 to 28 in copper, TiN and AuAl₂, and in an earlier test by 38 in VN."}, "notes": ["The spectrum is that of independent particles, without local fields or spin–orbit coupling. The free electrons' damping isn't calculated, but taken as 0.1 eV. The transitions between bands are smeared by 0.1 eV, and their lifetimes, which would smooth peaks and dips, are left out.", "A reflectance is a flat surface's at normal incidence, and the colour is that of its mirror reflection in daylight. They and ε are means over polarisations. The film is free-standing and has that mean ε, and the sunlight is AM1.5G. The sphere is far smaller than the wavelength, and a value for a range is a mean over photon energy. The dip is the lowest clear local minimum from 390 to 750 nm, and its place is only rough.", "The lowest plasmon is taken as the first energy at which ε₁ rises through zero with an ε₂ under 2, or under 5 if that zero is sharp. The strongest peak of energy loss can lie far higher. Over 8 eV ε₁ often grazes zero, so the plasmon can be many eV wide, and another zero could have counted. Its energy hasn't been tested against measurement."], "structure": {"cell": {"a": 9.181, "c": 4.451}, "sites": [["Sr", "2a", 0, 0, 0], ["Pt", "4f", 0.2672, 0.2672, 0], ["Bi", "8i", 0.195, 0.5671, 0]], "relaxed_in": "r²SCAN+rVV10", "starting_structure": "a calculated one from the Alexandria database"}, "values": {"unscreened_plasma_energy_of_free_electrons_eV": 3.38, "least_unscreened_plasma_energy_over_polarisations_eV": 3.07, "polarisation_of_plasmon_and_onset": "along c", "lowest_plasmon_eV": 11.64, "interband_onset_eV": null, "reflectance_percent": {"450 nm": 51, "550 nm": 56, "633 nm": 60, "650 nm": 60}, "permittivity_at_633_nm": {"ε1": -5.2, "ε2": 24}, "dip_in_reflectance": {"wavelength_nm": 420, "reflectance_percent": 48}, "interband_ε2": {"0.5 eV": 48, "0.75 eV": 54, "1 eV": 43, "1.25 eV": 33, "1.5 eV": 32, "2 eV": 23, "3 eV": 13, "5 eV": 8.8}, "plasmonic_quality_−ε1/ε2_at_633_nm": 0.22, "colour_CIELAB": {"L*": 80, "a*": 0, "b*": 6, "C*": 6}, "sunlight_absorbed_by_an_opaque_piece_percent": 41, "daylight_through_a_10_nm_film_percent": 23, "width_of_hyperbolic_range_eV": 0.0, "absorption_of_a_small_sphere_in_water_um2_per_um3": {"400 to 700 nm": 15, "700 to 1350 nm": 4.4}, "mean_interband_ε2_from_800_to_2500_nm": 42}, "ground_state": {"method": "r²SCAN+rVV10", "program": "dft", "energy_above_hull_meV_per_atom": 106, "magnetic_order": "none"}, "notes_on_the_results": {"notes": ["The free electrons' plasma energy is 3.38 eV (3.1 across c and 3.9 along c). The plasmon is given for light polarised along c, where the crystal conducts best. That polarisation's ε₁ first rises through zero at 0.76 eV, but with an ε₂ of 24 that is too damped to count as a plasmon. The lowest zero that is sharp, or has little loss, is the plasmon at 11.64 eV.", "For light polarised along c, the ε₂ of the transitions between bands is already over 1 at 0.3 eV, the lowest energy that is looked at, so no onset is given. A clear window, in which it stays under 1 just above the plasmon, is looked for only where the plasmon lies under 5 eV.", "At 633 nm, by axis, ε is −8.2 + 28i across c and 0.61 + 17i along c. Depending on the polarisation, it reflects 65% across c and 50% along c, a contrast of 14 points by the unrounded values.", "The absorption of a small sphere of it in water has no strong, clear peak between 0.5 and 5 eV, but rises to 60 μm² per μm³ by 5 eV. The sphere's plasmon needs ε₁ near −3.5 and a small ε₂.", "From 1.45 eV to 3.54 eV, ε₁ is negative for one polarisation and positive for another, and that is the widest of several such stretches. But to count as hyperbolic it has to be larger in size than ε₂ in both, and no such range is 0.05 eV wide. Within that stretch it comes nearest at 2.82 eV, where ε is −3.4 + 12i across c and 3.6 + 14i along c."]}, "run_times": {"this_property": ["r²SCAN+rVV10 single point with independent-particle optics (14 atoms, 160 k-points, 80-point k-mesh for the optics, 241 bands, k·p interpolation between the k-points): 1.9 min on 4 vCPUs (Intel Xeon)."]}}